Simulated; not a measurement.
{"formula": "LiSrBO3", "space_group": "P2_1/c", "property": "relaxed structure and ground state", "method": {"name": "r²SCAN+D3", "program": "dft", "in_general": "The crystal is relaxed with density functional theory in a plane-wave PAW code, using r²SCAN+D3, with spin. That is r²SCAN, a meta-GGA functional, with the D3(BJ) correction for dispersion forces. DFT starts from a learned potential's guess (PET-MAD or PET-OMat) where that lies near the starting structure, and from the starting structure too where the guess goes far. A few collinear magnetic orders are tried wherever a moment survives, and the relaxation keeps the starting symmetry unless such an order lowers it. All this is at 0 K, for perfectly ordered crystals, without zero-point energy, spin–orbit coupling or a Hubbard U. D3 adds an attraction between pairs of atoms, whose strength goes by their elements and their numbers of neighbours. It is used with Becke–Johnson damping and without its three-body term. D4 has one, but its pair terms differ too, since they depend on charges and have other fitted numbers. In the binding between layers, chains or molecules, that difference outweighed the triples in about half of 38 crystals that we compared. For some elements the pairs' strength can change abruptly with the number of neighbours, which put steps of up to 75 meV per atom in the energies of their measured crystals as we scaled the cells. Such steps turned up with Cr, Mn, Fe, Co, Ni, Ge, Mo, Tc, Ru, Pd, In, Sn, W, Re, Tl and Pb, though seldom with some of them."}, "structure": {"cell": {"a": 6.315, "b": 6.75, "c": 7.479, "beta": 121.07}, "sites": [["Li", "4e", 0.0944, 0.0857, 0.1973], ["Sr", "4e", 0.3312, 0.6288, 0.1416], ["B", "4e", 0.2332, 0.1422, 0.924], ["O", "4e", 0.0492, 0.125, 0.7155], ["O", "4e", 0.2628, 0.5094, 0.5582], ["O", "4e", 0.3801, 0.1922, 0.4915]], "relaxed_in": "r²SCAN+D3", "starting_structure": "a measured one from the Crystallography Open Database", "before_relaxation": {"space_group": "P2_1/c", "cell": {"a": 6.48, "b": 6.68, "c": 7.702, "beta": 123.11}, "sites": [["Li", "4e", 0.0928, 0.0914, 0.193], ["Sr", "4e", 0.3344, 0.6238, 0.1324], ["B", "4e", 0.2384, 0.1326, 0.927], ["O", "4e", 0.0618, 0.1105, 0.7178], ["O", "4e", 0.2596, 0.5103, 0.5633], ["O", "4e", 0.3867, 0.2007, 0.494]]}}, "values": {"volume_Å3_per_atom": 11.38, "density_g_per_cm3": 3.73, "formation_energy_eV_per_atom": -2.895, "band_gap_eV": 5.35, "least_direct_gap_eV": 5.62, "magnetic_order": "none"}, "measured": ["Measured at an unlisted temperature: a = 6.480 Å, b = 6.680 Å, c = 7.702 Å and β = 123.11° (Cheng et al., Chemistry of Materials 13, 1841, 2001; COD 4001744). The relaxed volume is 2.2% smaller. In the measured cell, the relaxed fractional coordinates put every atom within 0.13 Å of its measured place."], "notes_on_the_results": {"notes": ["Relaxed LiSrBO₃: space group P2_1/c, 24 atoms in the primitive cell, 11.38 Å³ per atom, 3.73 g/cm³", "Neighbours: Li has 5 O at 1.94 to 2.13 Å. Sr has 7 O at 2.50 to 2.73 Å [2 more O at 3.45 to 3.51 Å]. B has 3 O (1 at 1.37, 1 at 1.38 and 1 at 1.39 Å). O1 has 1 B at 1.39 Å, 2 Li at 1.97 and 1.99 Å and 2 Sr at 2.51 and 2.73 Å. O2 has 1 B at 1.38 Å, 2 Li at 1.94 and 2.13 Å and 2 Sr at 2.50 and 2.56 Å. O3 has 1 B at 1.37 Å, 1 Li at 2.13 Å and 3 Sr (1 at 2.52, 1 at 2.53 and 1 at 2.67 Å). The shortest Li–B distance is 2.34 Å, Li–Li 2.80 Å, Sr–B 2.98 Å, Li–Sr 3.19 Å and Sr–Sr 3.87 Å.", "Formation energy: −2.895 eV per atom, from bcc Li (space group Im-3m), fcc Sr (space group Fm-3m, ferromagnetic in r²SCAN+D3, unlike the real metal; the moments lower it by about 8 meV per atom), α-rhombohedral B (space group R-3m) and O₂ molecules.", "Magnetism: no moments survive from a start with parallel spins.", "Band gap (r²SCAN+D3): 5.35 eV, indirect, from the zone-boundary point k = (0.5, 0, 0) to Γ. The least direct gap is 5.62 eV, at a point near k = (0.02, 0, 0.06). Here k is in the reciprocal axes of the conventional cell."]}, "run_times": {"this_calculation": ["The learned potential PET-MAD, first guess at the structure, which DFT may not use (24 atoms): 10 s on 4 vCPUs (Intel Xeon).", "r²SCAN+D3 single point (24 atoms, 36 k-points, spin-polarised): 13 s on 4 vCPUs (AMD EPYC).", "r²SCAN+D3 single point (24 atoms, 150 k-points): 15 s on 16 vCPUs (Intel Xeon).", "r²SCAN+D3 relaxation (24 atoms, 36 k-points, 9 steps): 12 s on 16 vCPUs (Intel Xeon).", "r²SCAN+D3 single point with band energies (24 atoms, 36 k-points, bands at 89 k-points): 11 s on 16 vCPUs (Intel Xeon).", "r²SCAN+D3 single point with band energies, 2 runs (24 atoms, 36 k-points): 8 s (bands at 10 k-points) and 12 s (bands at 11 k-points) on 4 vCPUs (AMD EPYC).", "s-dftd3, D3 dispersion energies at several volumes (24 atoms): 1 s on 4 vCPUs (AMD EPYC).", "Together these used 13 vCPU-minutes."]}}